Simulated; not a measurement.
{"formula": "Ni4Cu3In", "space_group": "Pmma", "property": "Bader charges", "method": {"name": "r²SCAN, with Bader's analysis of the density", "program": "our DFT code", "known_error": "In our tests on over 100 crystals, our DFT code's and VASP's mean charges of an element differed by 0.01 e in the median, and by about 0.3 e at most, in perchlorates, where our DFT code's match a calculation with all the electrons."}, "notes": ["Sites are numbered by element in the order of the structure's list, and are given only where an element's atoms differ by 0.05 e or more.", "A Bader charge is not an oxidation state: in a salt it's usually smaller, and in an alloy it also counts how the atoms share the space.", "Our own script averages the atoms' charges, and gives any maximum of the density on a bond between two like atoms of a non-metal or metalloid to those atoms.", "Electrons between the atoms, as in an electride, count as an atom's unless the density has a maximum there."], "caution": "The crystal's structure or ground state is in some doubt; see the notes after the results.", "structure": {"cell": {"a": 8.264, "b": 5.349, "c": 4.316}, "sites": [["Ni", "4g", 0, 0.2332, 0], ["Ni", "4k", 0.25, 0.2313, 0.355], ["Cu", "2c", 0, 0, 0.5], ["Cu", "2e", 0.25, 0, 0.8558], ["Cu", "2f", 0.25, 0.5, 0.8952], ["In", "2d", 0, 0.5, 0.5]], "relaxed_in": "r²SCAN", "starting_structure": "a calculated one from the Alexandria database"}, "values": {"mean_charges_e": {"Ni": -0.12, "Cu": 0.0, "In": 0.5}, "charges_of_unlike_sites_e": {"Cu1": -0.03, "Cu2": 0.03, "Cu3": -0.01}, "mean_basin_volumes_Å3": {"Ni": 11.7, "Cu": 11.4, "In": 14.4}}, "ground_state": {"method": "r²SCAN", "program": "our DFT code", "energy_above_hull_meV_per_atom": 83, "magnetic_order": "ferromagnetic", "kind_of_order_is_decided_in_this_method": false}, "notes_on_the_results": {"notes": ["The remaining notes are on the crystal's structure and ground state.", "The magnetic order is undecided, since the lowest states are too close to rank with confidence. DFT often gives a metal weak moments that the real one lacks, so this one's may not be real."]}, "run_times": {"this_property": ["Our DFT code, r²SCAN single point with Bader charges (16 atoms, 480 k-points, spin-polarised): 2.5 min on 16 vCPUs (Intel Xeon)."]}}